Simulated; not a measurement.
{"formula": "Cs3Pm2ErTe6", "space_group": "C2/m", "property": "effective masses", "method": {"name": "r²SCAN+rVV10 without spin–orbit coupling or phonons, as the bare bands' conductivity masses, averaged over each edge's carriers at 300 K", "program": "Our DFT code and BoltzTraP2 26.3.1", "known_error": "We have no test with 4f electrons in the core, and in our tests against HSE06 with spin–orbit coupling, r²SCAN's mean masses were 8% off for the electrons of 12 semiconductors and 13% off for the holes of nine, which were mostly too light."}, "notes": ["A carrier's mass is the harmonic mean over directions.", "The distance to the next band is the least at one k-point, among the states within 0.1 eV of the edge.", "Spin–orbit coupling on its heavy atoms can change the masses markedly.", "Real 4f levels, which are left out, can lie within the gap, and then take the place of a band edge.", "Coordinates of k are in the reciprocal axes of the conventional cell.", "The remaining notes are on the crystal's structure and ground state.", "Pm and Er are calculated as trivalent, with their 4f electrons held in the core, so those moments and levels are left out. Their PAW files are pslibrary's, regenerated with an added f projector that was set by agreement with VASP.", "The gap in r²SCAN+rVV10 is typically 20 to 30% too narrow, by our tests.", "With spin–orbit coupling a gap in r²SCAN+rVV10 is usually too narrow, so it needn't be nearer the real one than the gap without.", "The ground state's values with spin–orbit coupling are our DFT code's without it, plus the changes that VASP finds in r²SCAN, since our DFT code can't add it with our PAW files that hold 4f electrons in the core."], "caution": "The crystal's structure or ground state is in some doubt; see the notes after the results.", "structure": {"cell": {"a": 7.881, "b": 13.651, "c": 9.248, "beta": 106.51}, "sites": [["Cs", "2a", 0, 0, 0], ["Cs", "4g", 0, 0.3301, 0], ["Pm", "4h", 0, 0.1663, 0.5], ["Er", "2d", 0, 0.5, 0.5], ["Te", "4i", 0.2399, 0, 0.6948], ["Te", "8j", 0.2269, 0.3374, 0.6933]], "relaxed_in": "r²SCAN+rVV10", "starting_structure": "a calculated one from the Alexandria database"}, "values": {"electron_mass_mₑ": 0.47, "electron_masses_by_direction_mₑ": {"along b": 0.41, "along a": 0.41, "normal to the ab plane": 0.62}, "electron_density_of_states_mass_mₑ": 1.2, "effective_density_of_conduction_states_at_300_K_per_cm3": 3.4e+19, "conduction_bottom_at": "zone-boundary point k = (0, 1, 0)", "distance_to_the_next_conduction_band_eV": 0.27, "hole_mass_mₑ": 0.54, "hole_masses_by_direction_mₑ": {"along a": 0.39, "along b": 0.39, "normal to the ab plane": 2.6}, "hole_density_of_states_mass_mₑ": 1.1, "effective_density_of_valence_states_at_300_K_per_cm3": 2.8e+19, "valence_top_at": "Γ", "distance_to_the_next_valence_band_eV": 0.0}, "ground_state": {"method": "r²SCAN+rVV10", "program": "our DFT code", "energy_above_hull_meV_per_atom": 2, "magnetic_order_without_4f_moments": "none"}, "notes_on_the_results": {"notes": ["Two bands meet at the valence top, to within 5 meV.", "The remaining notes are on the crystal's structure and ground state.", "The ground state's band edges weren't searched for again with spin–orbit coupling, so its gap with that may be too wide."]}, "run_times": {"this_property": ["Our DFT code, r²SCAN+rVV10 single point with band energies, 6 runs (12 atoms, 3×3×3 k-mesh): from 14 s (bands at 38 k-points) to 38 s (bands at 320 k-points) on 16 vCPUs, summing to 2.7 min.", "BoltzTraP2, band interpolation and Boltzmann transport (12 atoms, 6 bands, 783 irreducible k-points): 25 s on 4 vCPUs (AMD EPYC).", "Together these used 45 vCPU-minutes."]}}